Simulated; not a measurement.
{"formula": "Ag3SeO3F3", "space_group": "R3", "property": "relaxed structure and formation energy", "method": {"name": "r²SCAN", "program": "dft", "known_error": "On oxides and halides in our tests, it missed measured formation enthalpies by 0.07 eV per atom and volumes by 1% on average. Its competing phases and elements may have used any of our builds. Put on one zero, their energies agreed within 0.13 meV per atom in nine of ten, but about one magnetic run in fifty ended in another state."}, "notes": ["A learned potential took the relaxation's first steps, and DFT finished it. No distortion of lower symmetry was looked for, except any that an order of spins or orbitals brings, so the crystal may be unstable against one.", "The hull is built from a list of measured and predicted phases of these elements, in the same method. Most of those were relaxed by a learned potential and then loosely by DFT, which in a few left the potential's cell as it was.", "In our tests the cohesive energies of 22 transition metals missed by 0.4 eV per atom on average, and a compound carries its elements' errors in proportion.", "A label such as Ag1 counts that element's sites, in the structure's order.", "The formation energy is relative to fcc Ag, trigonal Se, O₂ molecules and F₂ molecules.", "Our list of phases has no other structure of this formula, so none was compared.", "r²SCAN puts Cu's and Ag's filled d levels too high, so such a compound's gap is typically 0.8 to 1.5 eV too narrow, and can close."], "caution": "Some of these results are doubtful; see the notes after them.", "structure": {"cell": {"a": 5.77, "c": 13.779}, "sites": [["Ag", "3a", 0, 0, 0], ["Ag", "3a", 0, 0, 0.2228], ["Ag", "3a", 0, 0, 0.4752], ["Se", "3a", 0, 0, 0.746], ["O", "9b", 0.0413, 0.2844, 0.7965], ["F", "9b", 0.1019, 0.7067, 0.3092]], "relaxed_in": "r²SCAN", "before_relaxation": {"source": "a calculated one from the Open Quantum Materials Database", "space_group": "R3", "cell": {"a": 5.759, "c": 13.683}, "sites": [["Ag", "3a", 0, 0, 0], ["Ag", "3a", 0, 0, 0.2238], ["Ag", "3a", 0, 0, 0.4784], ["Se", "3a", 0, 0, 0.7505], ["O", "9b", 0.0397, 0.2904, 0.8031], ["F", "9b", 0.0895, 0.7096, 0.3096]]}}, "values": {"formation_energy_eV_per_atom": -0.859, "energy_above_hull_meV_per_atom": 86, "cohesive_energy_eV_per_atom": 3.09, "band_gap_eV": 0.0, "states_at_fermi_level_per_eV_per_atom": 0.05, "unenhanced_sommerfeld_coefficient_mJ_per_K2_per_mol_of_atoms": 0.11, "density_g_per_cm3": 6.37, "volume_Å3_per_atom": 13.24, "magnetic_order": "none", "dimensions_of_bonding": 3, "is_polar": true, "nearest_neighbours_Å": {"Se–O": 1.69, "Se–F": 2.04, "Ag–O": 2.32, "Ag–F": 2.37}, "neighbours": {"Ag1": "3 F at 2.38 Å, 3 O at 2.68 Å and 1 Ag at 3.07 Å [3 more O at 3.20 Å]", "Ag2": "3 F at 2.37 Å, 3 O at 2.37 Å and 1 Ag at 3.07 Å [AgF₃O₃ octahedron, angles 84 to 97°]", "Ag3": "3 O at 2.32 Å and 3 F at 2.73 Å [3 more F at 3.07 Å]", "Se": "3 O at 1.69 Å and 3 F at 2.04 Å [SeO₃ trigonal pyramid]", "O": "1 Se at 1.69 Å and 3 Ag (1 at 2.32, 1 at 2.37 and 1 at 2.68 Å)", "F": "1 Se at 2.04 Å and 3 Ag (1 at 2.37, 1 at 2.38 and 1 at 2.73 Å)"}, "lowest_mixture_of_other_formulas": [{"formula": "Ag2SeO4", "space_group": "Fddd", "share_of_atoms": 0.45, "formation_energy_eV_per_atom": -0.54, "structure_is_from": "the Materials Project"}, {"formula": "Ag3F4", "space_group": "I-42d", "share_of_atoms": 0.4, "formation_energy_eV_per_atom": -1.241, "structure_is_by_analogy": true}, {"formula": "SeOF2", "space_group": "Pca2_1", "share_of_atoms": 0.143, "formation_energy_eV_per_atom": -1.438, "structure_is_from": "the Materials Project"}, {"formula": "O2", "space_group": "C2/m", "share_of_atoms": 0.007, "formation_energy_eV_per_atom": -0.028, "structure_is_from": "the Materials Project"}], "energy_above_that_mixture_meV_per_atom": 86}, "notes_on_the_results": {"notes": ["The states at the Fermi level are averaged over about 0.1 eV. Its bands overlap so little that this average may be what gives it most of them, so they and the Sommerfeld coefficient are only rough.", "Through its 3 O and 3 F, Ag1 shares a face with 1 Ag, edges with 3 Se, and corners with 9 Ag (Ag–F/O–Ag 101 to 112°). Through its 3 O and 3 F, Ag2 shares a face with 1 Ag, edges with 3 Ag, and corners with 3 Ag (Ag–F–Ag 101°) and 6 Se. Through its 3 O and 3 F, Ag3 shares a face with 1 Se, edges with 3 Ag, and corners with 6 Ag (Ag–O/F–Ag 101 to 112°) and 3 Se. Through its 3 O and 3 F, Se shares a face with 1 Ag, edges with 3 Ag, and corners with 9 Ag.", "No lower state came from starting with parallel or opposed spins.", "It has no gap, as the valence and conduction bands overlap, by at least 0.05 eV."]}, "run_times": {"relaxation_and_ground_state": ["The learned potential PET-MAD, first guess at the structure, which DFT may not use (10 atoms): 16 s on 4 vCPUs (AMD EPYC).", "r²SCAN single point, 9 runs (10 atoms): from 7 s (5×5×5 k-mesh, light settings) to 23 s (5×5×5 k-mesh, spin-polarised, light settings) on 4 vCPUs, summing to 2.3 min.", "r²SCAN single point, 3 runs: from 8 s (20 atoms, 81 k-points, spin-polarised, light settings) to 14 s (20 atoms, 108 k-points, spin-polarised, light settings) on 16 vCPUs (AMD EPYC), summing to 31 s.", "r²SCAN relaxation (10 atoms, 7×7×7 k-mesh, 7 steps): 12 s on 16 vCPUs (AMD EPYC).", "r²SCAN single point with band energies, 2 runs (10 atoms, 7×7×7 k-mesh): 17 s (bands at 294 k-points) and 27 s (bands at 981 k-points) on 16 vCPUs (AMD EPYC).", "r²SCAN single point with band energies (10 atoms, 7×7×7 k-mesh, bands at 40 k-points): 25 s on 4 vCPUs (AMD EPYC).", "Together these used 35 vCPU-minutes."]}}